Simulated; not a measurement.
{"material": "amorphous SiO₂/largely crystalline HfO₂ with an oxide layer of 75% P and 25% Sr", "family": "dipole layers between amorphous silica and largely crystalline hafnia", "design": {"dopant": "Sr", "codopant": "P", "share": 75}, "added_cations_1e14_per_cm2": {"P": 5.44, "Sr": 1.81}, "method": "Learned potentials made this structure. NEP89 quenched the two films, and PET-MAD relaxed them, and then, with every mass set to 25 u, melted the middle of the stack at 5000 K, held it at 3200 K for 4.5 ps, cooled it to 1400 K in 9 ps and then to 100 K, and relaxed it. r²SCAN at 500 eV (PAW, Γ point, dipole correction) then relaxed it for up to 12 steps, towards 0.12 eV/Å. Atoms tagged 0 stayed where the potentials put them, and those tagged 2 moved as one body. The undoped stacks' and crystalline oxides' values were calculated beforehand in the DFT code, with the same PAW files. A threshold shift is the vacuum step of a blank, which is the same stack with a layer of HfO₂, less this stack's. In trials with P alone, no chain of bonds joined the silica to the hafnia in 3 of 16 cells. The shift of such a cell is that of two separate faces with the oxide between them, and not of a bonded gate stack.", "check_against_measurements": "This method missed its check: for six elements, differences between mean shifts were 0.32 V off, where 0.25 was allowed and predicting no change gives 0.44. That supports a large change's direction, and not its size. The other quantities are unchecked. No measured shift was compared for P. Measured with Sr alone, in other stacks: the most negative of five caps of unknown dose (Kirsch et al., Applied Physics Letters, 2008), whose shifts were 0.25 to 0.6 V in size (Sivasubramani et al., VLSI Symposium 2007).", "limits": "There is no silicon channel, gate metal or fixed charge, and the layer was put at the interface by hand. The potentials have no explicit long-range electrostatics. PET-MAD's energies favour large dipoles more than r²SCAN's do, so it probably exaggerates differences between layers. The slab's free faces can set its gap. The melt's height is fixed by an assumed volume for each oxide, which the added thickness mostly repeats.", "note": "This is one small glass. Its step scatters from glass to glass by 0.6 to 1.2 V, depending on the layer, so only the mean of many is a prediction. A state's shares are as the DFT code divides it among the atoms, and another division would give other shares.", "zero_of_the_shifts": "The blank only adds HfO₂ to HfO₂, which should shift nothing, yet its vacuum step lies 0.26 ± 0.05 V from that of the stack with no layer, for an unknown cause. So the zero of these shifts is unsure by about that much, and those from the blank were mostly more negative than the measured ones.", "threshold_shift_of_all_cells_V": {"mean": -0.526, "standard_error": 0.096, "cells": 126, "mean_from_the_stack_with_no_layer": -0.262}, "r2SCAN": {"vacuum_step_hafnia_less_silica_eV": 0.162, "slab_gap_eV": 3.823, "highest_filled_state_shares": {"Si": 0.0, "O": 0.95, "Hf": 0.05, "P": 0.0, "Sr": 0.0}, "lowest_empty_state_shares": {"Si": 0.27, "O": 0.69, "Hf": 0.01, "P": 0.0, "Sr": 0.02}, "threshold_shift_V": -1.635, "largest_force_left_eV_per_angstrom": 0.807, "dopants": {"P": {"effective_coordination_number": 3.9, "oxygen_bond_angstrom": 1.538, "share_of_its_oxygens_on_Si": 0.0, "share_of_its_oxygens_on_Hf": 0.68}, "Sr": {"effective_coordination_number": 5.0, "oxygen_bond_angstrom": 2.604, "share_of_its_oxygens_on_Si": 0.25, "share_of_its_oxygens_on_Hf": 0.33}}, "Si_O_Si_bridges": 48, "oxygens_on_one_Si": 0, "O_O_bonds": 0}, "structure_from_the_learned_potentials": {"cell_angstrom": [10.5, 10.5, 30.0], "elements": "Si Si O O O O O Si O O Si O O O Si O O O Si O O Si Si O O O O Si O O O O Si O Si O Si O Si O O O O O Si O Si Si Si O O Si Si O O O O O O Si O O O O O Si O Si Si O Si O O O O Hf O Hf Hf Hf O O O O O O Hf Hf Hf O O O Hf Hf Hf O O O O O Hf O O O O Hf Hf O O Hf O Hf O O O Hf Hf O O O Hf Hf O O Hf O Hf Hf O Hf O Hf O O O O O O O O O O O O P O O Sr O O O O O O P O P P Sr O O O O P O O O O P", "tags": "0001110101000000110010010001101100011110110111111000000001011011000101102221221221121121121221121121222211112222121212121211112221221111111122221111111111111111111111111", "positions_angstrom": [[7.484, 8.54, 6.187], [7.099, 0.85, 6.175], [1.597, 6.34, 5.844], [5.419, 0.441, 11.849], [5.464, 4.308, 12.213], [8.26, 0.047, 11.488], [4.735, 9.194, 8.853], [1.852, 8.95, 11.63], [6.748, 2.186, 5.309], [0.294, 0.896, 11.064], [2.865, 2.581, 6.312], [6.34, 3.605, 7.419], [8.898, 7.745, 6.233], [1.711, 3.65, 5.875], [1.023, 4.974, 6.486], [5.766, 0.5, 7.075], [2.918, 5.006, 12.35], [8.053, 4.812, 11.923], [5.43, 6.338, 5.95], [4.28, 2.982, 5.672], [7.016, 2.424, 11.164], [6.027, 9.98, 8.325], [9.657, 0.68, 8.005], [9.906, 3.137, 11.433], [5.428, 6.012, 7.565], [2.886, 7.628, 7.801], [1.308, 4.886, 8.088], [3.946, 3.834, 11.839], [1.656, 6.202, 10.286], [9.919, 5.189, 6.294], [6.634, 0.349, 9.535], [0.248, 5.489, 12.385], [6.574, 5.019, 8.202], [10.076, 2.051, 8.8], [5.82, 3.424, 5.878], [1.619, 2.959, 10.105], [6.839, 0.797, 11.067], [3.565, 2.326, 12.439], [1.716, 6.046, 11.902], [6.456, 7.503, 5.521], [3.528, 1.13, 10.127], [9.81, 5.18, 9.952], [7.07, 8.876, 7.735], [2.087, 7.54, 12.454], [6.78, 4.038, 11.248], [6.55, 4.717, 9.79], [9.609, 4.722, 11.491], [3.839, 0.845, 11.707], [9.726, 10.187, 10.83], [3.097, 2.569, 7.911], [2.08, 8.963, 5.715], [1.762, 10.338, 6.546], [2.645, 7.499, 6.197], [8.332, 1.097, 7.195], [2.472, 10.2, 7.989], [7.482, 9.965, 5.375], [10.321, 6.966, 8.245], [2.491, 8.773, 10.169], [4.007, 6.961, 5.507], [0.563, 5.842, 9.157], [2.719, 10.241, 12.27], [2.395, 1.121, 5.791], [9.525, 10.057, 9.208], [3.985, 3.693, 10.214], [0.201, 0.15, 6.875], [9.241, 6.435, 7.124], [7.943, 5.784, 7.815], [0.178, 2.301, 10.29], [3.154, 8.936, 8.723], [0.193, 9.04, 11.523], [3.062, 2.564, 9.493], [5.884, 4.93, 5.223], [5.59, 4.131, 22.761], [5.592, 7.632, 22.754], [8.117, 0.638, 22.955], [0.553, 7.612, 20.637], [8.114, 7.636, 22.952], [4.333, 0.631, 24.338], [5.372, 0.66, 20.466], [9.583, 4.134, 24.35], [2.863, 7.628, 22.945], [3.836, 4.486, 19.629], [1.329, 4.003, 19.036], [0.343, 0.644, 22.757], [1.092, 6.382, 17.419], [1.497, 5.761, 21.028], [4.335, 4.129, 24.344], [8.004, 2.492, 19.285], [2.711, 9.585, 19.362], [5.623, 2.383, 24.718], [2.616, 8.991, 17.323], [0.339, 4.131, 22.767], [9.583, 7.634, 24.339], [7.885, 5.882, 19.464], [0.074, 4.192, 20.625], [3.184, 2.377, 24.773], [2.474, 7.516, 19.563], [9.084, 4.257, 19.215], [0.375, 9.386, 24.701], [8.128, 10.429, 16.313], [1.752, 9.382, 23.234], [0.341, 7.63, 22.756], [2.867, 0.634, 22.948], [3.184, 9.379, 24.759], [9.577, 6.214, 20.547], [0.043, 0.596, 20.672], [5.481, 4.036, 20.671], [9.451, 9.171, 21.119], [8.434, 5.889, 24.772], [9.587, 0.635, 24.342], [5.594, 0.641, 22.759], [1.747, 2.381, 23.247], [0.27, 8.703, 18.852], [5.623, 9.382, 24.706], [6.307, 1.378, 18.676], [6.999, 5.884, 23.243], [2.702, 2.449, 19.504], [8.115, 4.135, 22.964], [1.458, 2.455, 21.141], [3.185, 5.884, 24.77], [2.452, 5.687, 18.76], [7.002, 9.386, 23.242], [6.791, 2.369, 21.072], [1.438, 0.779, 19.227], [5.097, 1.568, 17.045], [4.221, 2.285, 20.83], [4.332, 7.629, 24.333], [1.747, 5.879, 23.246], [8.436, 9.385, 24.77], [0.457, 8.113, 17.02], [0.374, 5.886, 24.718], [6.999, 2.385, 23.249], [4.221, 9.588, 20.579], [1.498, 9.473, 21.11], [5.601, 10.328, 16.24], [2.219, 3.637, 15.294], [6.653, 4.086, 19.06], [8.707, 0.185, 19.481], [9.506, 2.328, 20.696], [3.475, 5.229, 16.857], [8.435, 2.384, 24.777], [5.623, 5.883, 24.71], [0.375, 2.381, 24.721], [2.864, 4.13, 22.961], [6.864, 9.672, 15.675], [3.939, 0.763, 18.71], [9.318, 1.776, 15.064], [4.808, 6.413, 14.879], [6.947, 2.113, 16.096], [8.978, 1.974, 17.535], [1.23, 9.32, 15.41], [3.226, 2.764, 17.467], [6.845, 8.318, 16.527], [4.721, 3.33, 15.738], [8.364, 1.553, 16.204], [3.629, 8.473, 15.083], [8.231, 9.36, 20.161], [7.768, 7.022, 16.232], [1.17, 1.569, 14.582], [9.204, 7.559, 16.15], [3.108, 0.451, 15.723], [7.556, 6.183, 17.477], [6.951, 9.467, 14.231], [3.349, 3.784, 16.278], [7.203, 6.376, 15.009], [7.964, 8.125, 19.336], [6.97, 9.721, 20.984], [6.683, 5.718, 21.054], [2.758, 9.461, 15.817]]}, "structure_after_r2SCAN": {"cell_angstrom": [10.5, 10.5, 30.0], "elements": "Si Si O O O O O Si O O Si O O O Si O O O Si O O Si Si O O O O Si O O O O Si O Si O Si O Si O O O O O Si O Si Si Si O O Si Si O O O O O O Si O O O O O Si O Si Si O Si O O O O Hf O Hf Hf Hf O O O O O O Hf Hf Hf O O O Hf Hf Hf O O O O O Hf O O O O Hf Hf O O Hf O Hf O O O Hf Hf O O O Hf Hf O O Hf O Hf Hf O Hf O Hf O O O O O O O O O O O O P O O Sr O O O O O O P O P P Sr O O O O P O O O O P", "tags": "0001110101000000110010010001101100011110110111111000000001011011000101102221221221121121121221121121222211112222121212121211112221221111111122221111111111111111111111111", "positions_angstrom": [[7.484, 8.54, 6.187], [7.099, 0.85, 6.175], [1.597, 6.34, 5.844], [5.492, 0.381, 11.819], [5.506, 4.334, 12.206], [8.311, 0.073, 11.477], [4.735, 9.194, 8.853], [1.885, 8.931, 11.633], [6.748, 2.186, 5.309], [0.366, 0.879, 10.994], [2.865, 2.581, 6.312], [6.34, 3.605, 7.419], [8.898, 7.745, 6.233], [1.711, 3.65, 5.875], [1.023, 4.974, 6.486], [5.766, 0.5, 7.075], [2.902, 4.943, 12.283], [8.04, 4.817, 11.901], [5.43, 6.338, 5.95], [4.28, 2.982, 5.672], [7.01, 2.418, 11.097], [6.027, 9.98, 8.325], [9.657, 0.68, 8.005], [9.872, 3.126, 11.368], [5.428, 6.012, 7.565], [2.886, 7.628, 7.801], [1.308, 4.886, 8.088], [3.975, 3.804, 11.875], [1.673, 6.204, 10.267], [9.919, 5.189, 6.294], [6.675, 0.338, 9.509], [0.282, 5.461, 12.35], [6.574, 5.019, 8.202], [10.076, 2.051, 8.8], [5.82, 3.424, 5.878], [1.652, 2.96, 10.101], [6.894, 0.785, 11.038], [3.652, 2.248, 12.384], [1.744, 6.027, 11.884], [6.456, 7.503, 5.521], [3.597, 1.11, 10.061], [9.802, 5.201, 9.954], [7.07, 8.876, 7.735], [2.106, 7.518, 12.438], [6.788, 4.015, 11.21], [6.549, 4.732, 9.779], [9.623, 4.71, 11.493], [3.917, 0.79, 11.626], [9.78, 10.191, 10.828], [3.097, 2.569, 7.911], [2.08, 8.963, 5.715], [1.762, 10.338, 6.546], [2.645, 7.499, 6.197], [8.332, 1.097, 7.195], [2.472, 10.2, 7.989], [7.482, 9.965, 5.375], [10.321, 6.966, 8.245], [2.5, 8.754, 10.158], [4.007, 6.961, 5.507], [0.564, 5.843, 9.165], [2.821, 10.204, 12.215], [2.395, 1.121, 5.791], [9.531, 10.054, 9.201], [4.044, 3.659, 10.234], [0.201, 0.15, 6.875], [9.241, 6.435, 7.124], [7.943, 5.784, 7.815], [0.21, 2.296, 10.28], [3.154, 8.936, 8.723], [0.231, 9.031, 11.501], [3.097, 2.563, 9.499], [5.884, 4.93, 5.223], [7.105, 3.588, 22.029], [7.108, 7.088, 22.023], [9.633, 0.095, 22.223], [2.056, 7.055, 19.924], [9.63, 7.093, 22.22], [5.849, 0.088, 23.606], [6.89, 0.141, 19.751], [11.098, 3.591, 23.618], [4.379, 7.085, 22.214], [5.35, 3.923, 18.967], [2.847, 3.459, 18.31], [1.858, 0.101, 22.025], [2.756, 5.825, 16.653], [3.026, 5.211, 20.263], [5.85, 3.586, 23.612], [9.498, 1.94, 18.509], [4.246, 9.047, 18.687], [7.139, 1.84, 23.986], [4.225, 8.438, 16.632], [1.854, 3.588, 22.035], [11.099, 7.091, 23.607], [9.445, 5.316, 18.755], [1.588, 3.612, 19.9], [4.699, 1.834, 24.041], [3.99, 7.004, 18.867], [10.618, 3.661, 18.493], [1.89, 8.843, 23.969], [9.579, 9.681, 15.472], [3.267, 8.839, 22.502], [1.856, 7.087, 22.025], [4.383, 0.091, 22.216], [4.7, 8.836, 24.027], [11.107, 5.62, 19.851], [1.542, 0.039, 19.94], [7.029, 3.498, 19.95], [10.95, 8.626, 20.377], [9.949, 5.346, 24.04], [11.102, 0.092, 23.61], [7.109, 0.098, 22.027], [3.263, 1.838, 22.515], [1.724, 8.068, 18.104], [7.138, 8.839, 23.974], [7.749, 0.922, 17.93], [8.515, 5.341, 22.512], [4.235, 1.926, 18.82], [9.63, 3.592, 22.232], [2.962, 1.896, 20.408], [4.7, 5.341, 24.038], [4.001, 5.157, 18.117], [8.517, 8.843, 22.51], [8.328, 1.831, 20.312], [2.913, 0.238, 18.464], [6.494, 0.927, 16.302], [5.748, 1.75, 20.144], [5.847, 7.086, 23.602], [3.262, 5.336, 22.514], [9.951, 8.842, 24.038], [2.058, 7.544, 16.306], [1.889, 5.343, 23.986], [8.515, 1.842, 22.517], [5.745, 9.063, 19.89], [2.991, 8.934, 20.366], [7.108, 9.466, 16.046], [3.858, 3.449, 14.72], [8.188, 3.587, 18.314], [10.202, -0.398, 18.684], [11.011, 1.745, 19.921], [5.269, 4.783, 16.342], [9.951, 1.841, 24.046], [7.138, 5.34, 23.978], [1.891, 1.838, 23.989], [4.379, 3.587, 22.229], [8.229, 8.842, 15.25], [5.401, 0.246, 18.033], [10.662, 1.061, 14.206], [6.537, 6.272, 14.067], [8.246, 1.217, 15.138], [10.283, 1.368, 16.629], [2.711, 9.132, 14.954], [4.71, 2.288, 16.762], [8.536, 7.509, 16.075], [6.315, 2.791, 15.132], [9.699, 0.811, 15.322], [4.941, 8.091, 14.27], [9.735, 8.806, 19.413], [9.542, 6.342, 15.535], [2.494, 1.362, 14.914], [10.872, 7.046, 15.254], [4.794, 0.009, 15.184], [9.658, 5.476, 16.749], [7.909, 8.431, 13.848], [5.021, 3.408, 15.676], [8.865, 5.699, 14.379], [9.451, 7.534, 18.648], [8.485, 9.196, 20.234], [8.214, 5.167, 20.336], [4.261, 9.056, 15.181]]}, "run_times": ["melt and quench of 2 cells with the learned potential PET-MAD, 64 runs (169 atoms): 3,320 to 8,867 s each on 4 vCPUs (AMD EPYC).", "r²SCAN relaxation, 127 runs (169 atoms): 142 to 1,340 s each on 16 vCPUs (AMD EPYC, Intel Xeon).", "HSE06 single point, 4 runs (169 atoms): 420 to 1,516 s each on 16 vCPUs (AMD EPYC, Intel Xeon)."]}